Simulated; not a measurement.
{"formula": "V2N", "space_group": "P-31m", "property": "electric field gradients and quadrupole couplings", "method": {"name": "r²SCAN", "program": "dft", "known_error": "In our tests on 74 crystals, 83 quadrupole couplings of various elements lay typically 10% from the measured ones, and within 25% four times in five, though small ones can be far off."}, "notes": ["The gradients are for atoms at rest. Vzz is the tensor's principal value of largest size. A coupling is the size of eQVzz/h, for the isotope's tabulated quadrupole moment Q (Stone, IAEA, INDC(NDS)-0833, 2021). A site's number counts its element's sites in the structure's order."], "caution": "Some of these results are doubtful; see the notes after them.", "structure": {"cell": {"a": 4.874, "c": 4.519}, "sites": [["V", "6k", 0.3371, 0, 0.2455], ["N", "1a", 0, 0, 0], ["N", "2d", "1/3", "2/3", 0.5]], "relaxed_in": "r²SCAN", "starting_structure": "a calculated one from the Materials Project"}, "values": {"sites": {"V": {"Vzz_1e21_V_per_m2": -2.69, "asymmetry": 0.43, "Vzz_axis": "towards a neighbouring N", "isotope": "51V", "quadrupole_coupling_size_MHz": 3.39, "highest_NQR_line_MHz": 0.712}, "N1": {"Vzz_1e21_V_per_m2": -0.14, "asymmetry": 0.0, "isotope": "14N", "quadrupole_coupling_size_MHz": 0.067, "highest_NQR_line_MHz": 0.05}, "N2": {"Vzz_1e21_V_per_m2": 0.05, "asymmetry": 0.0, "isotope": "14N", "quadrupole_coupling_size_MHz": 0.023, "highest_NQR_line_MHz": 0.018}}}, "ground_state": {"method": "r²SCAN", "program": "dft", "energy_above_hull_meV_per_atom": 0, "magnetic_order": "none"}, "notes_on_the_results": {"notes": ["By Löwdin's projections, V's d orbitals hold 3.91 electrons, and dxy + dx²−y² − (dxz + dyz)/2 − dz² is +0.15, with z along the axis of Vzz. These counts move charge from anions to cations, so they compare only between sites with like neighbours, and to about 0.03 electron. A positive imbalance makes Vzz more positive, but uneven p orbitals, which aren't counted, often outweigh it.", "At N1 and N2, a coarser mesh of k-points may change the gradient by up to a quarter, or by 0.04 × 10²¹ V/m² where it is small."]}, "run_times": {"this_property": ["r²SCAN single point with electric field gradients, 2 runs (9 atoms): 4 s (2,366 k-points) and 14 s (5,202 k-points) on 16 vCPUs (AMD EPYC).", "r²SCAN single point (9 atoms, 1,100 k-points): 16 s on 4 vCPUs (AMD EPYC).", "Together these used 5.9 vCPU-minutes."]}}